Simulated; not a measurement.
{"what": "One He atom of 25 eV hits bare W(100), along the normal, as an ion from a plasma would", "aimed_at": "point 23 of an evenly scattered sequence", "series": "Other records change one of the energy, the projectile, the angle, the aim and the surface.", "method": "Born–Oppenheimer dynamics on r²SCAN forces from plane-wave PAW DFT in VASP, at a cutoff of 400 eV, with the PAW files W_sv_GW and He_GW, one k-point off Γ, Gaussian smearing of 0.2 eV and no dipole correction. Our script moved the atoms by velocity Verlet, with a varying time step. The slab was relaxed in r²SCAN, to forces of 0.04 eV/Å, and starts at rest, with no thermal or zero-point motion. The He arrives as a neutral atom with 25 eV far from the surface, and stands for an ion that has been neutralised on its way in. The atoms at the slab's back are on weak springs, with friction and a mass of at least 16 daltons, so that they take up the shock as a deep solid would. Atoms over 3.6 Å to the side of the first contact have a weaker friction, which takes up what would have spread sideways, unless the projectile has touched them or they're off their sites. Spin-polarised states are tried as atoms come loose, but only for H and for those with two or more unpaired electrons when free, and not always for fast ones, which can be taken out from 1 Å beyond a bond's length. If a trial's state is lower, and the atom or group that gains the moment is loose, that gets the difference back as motion, having been pulled back by too high a state. Otherwise the difference is lost. Whatever comes clear of the slab is taken out of the cell, and its energy is corrected for the rest of its way by calculating it and the slab apart. The run ends 60 fs after the last atom had 1 eV or was on its way out, or at a limit of time or steps. It goes on for up to 510 fs after the hardest collision while a halogen, or a projectile heavier than He, is driven in and most of the energy is potential, since it may then rebound. If a bond has changed, an atom other than H is over 2 Å from its place, or the slab has gained or lost an atom, it's then relaxed with its back held, which is a sudden quench.", "surface": "The slab was cut from the bulk crystal, with 7 atomic layers. The lowest 2 are held at the bulk's places. The cell is narrower than the usual one, in which the electrons converged too slowly. That should matter little, since He of this energy hardly moves W. For this impact it was thickened by 1.6 Å of its crystal. The cell is W₆₄, over 80 Å², and 11.1 Å thick. Here only 8 atoms count as its back, and the rest are free. In r²SCAN its top layer relaxed into the c(2×2) zigzag, with its atoms 0.28 Å to either side of their ideal places.", "known_errors": "This is one trajectory, and no yield or mean. The first collision changes smoothly with the aim and the energy, but what leaves and what damage stays can change wholly with a shift of a few tenths of an Å, as a real surface's vibrations would bring. The surface is undamaged, where one under a plasma is soon disordered. The electrons stay in their ground state, so an ion's neutralisation energy and any heating of the electrons are left out. Along the part of its path that lies no more than 1 Å outside the slab, Lindhard and Scharff's formula puts the projectile's loss to them at 5.7 eV (23% of its energy), which is only a rough guide for so slow an atom. The usual cells' sizes and frictions were tested with the learned potential NEP89 and a ZBL repulsion, on 780 impacts of Ar at 25 to 75 eV on 13 surfaces, against cells of about 800 to 1,500 atoms, which for the amorphous ones were wider but no deeper. The projectile's fate was the same in 97%, and the energy that it kept differed by a mean 0.4% of the impact's. Where either cell lost an atom off its top, both lost as many in about 70%. The counts of broken bonds differed by 28% of their mean. In r²SCAN this method passed our check against measured scattering and trapping of noble gases on Pt and W, which doesn't test damage or sputtering. For Xe of 4 to 14 eV on Pt(111), the 89 of 96 trajectories that left at the measured angles lost a mean 47% of their energy, against 53% measured at 800 K (Rettner, Barker and Bethune, Phys. Rev. Lett. 67, 2183 (1991), read off a later replot). Their mean error was 11% of the loss, and 34% of its larger changes, of which 94% had the right sign. That met the mark that we had set beforehand. Of He atoms of 8, 15 and 25 eV on W(100), in a narrower cell of 64 atoms with the c(2×2) reconstruction, 0 of 32, 4 of 32, 9 of 32 weren't reflected, which a thin slab and a short run overstate, against 1%, 6%, 20% measured (van Gorkum and Kornelsen, Radiat. Eff. 52, 25 (1980)). That met the mark that we had set beforehand.", "depths": "Depths count down from the host's top, which is the highest atom of its own elements in the slab at rest, outside any loose molecule, and are negative above that. Bonds are judged by distance.", "first_atoms_near_the_line_of_flight_in_r²SCAN": [{"atom": "W", "depth_Å": 0.0, "off_the_line_by_Å": 1.86, "bonded_to": "9 W", "its_shortest_bond_Å": 2.49, "Bader_charge_e": -0.11}, {"atom": "W", "depth_Å": 0.0, "off_the_line_by_Å": 1.99, "bonded_to": "9 W", "its_shortest_bond_Å": 2.49, "Bader_charge_e": -0.11}, {"atom": "W", "depth_Å": 1.5, "off_the_line_by_Å": 0.86, "bonded_to": "13 W", "its_shortest_bond_Å": 2.49, "Bader_charge_e": 0.07}, {"atom": "W", "depth_Å": 3.1, "off_the_line_by_Å": 1.74, "bonded_to": "14 W", "its_shortest_bond_Å": 2.71, "Bader_charge_e": 0.02}], "outcome_in_r²SCAN": "The He hasn't left by the end, when it's 5.7 Å beneath the host's top, with 0.5 eV of kinetic energy. Once relaxed it lies 5.4 Å beneath the host's top, 1.90 Å from the nearest W. Nothing leaves within 463 fs. Once relaxed, the slab's remaining atoms are within 0.2 Å of their places, and no bond between them is broken or new.", "the_trajectory_in_r²SCAN": {"fs": 463, "steps": 376, "the_projectile's_greatest_depth_Å": 8.22, "its_closest_approaches_Å": {"W": 1.04}, "greatest_kinetic_energy_of_one_of_the_slab's_atoms_eV": {"W": {"in_the_trajectory": 3.35, "from_a_head-on_collision_of_two_free_atoms": 2.09}}, "where_the_energy_is_at_the_end_eV": {"the_motion_of_all_that_left": 0.0, "the_motion_of_all_that_stayed": 4.99, "potential_energy": 12.04, "taken_up_by_friction": 8.24, "lost_by_the_total's_error": -0.26}, "some_steps": {"columns": ["fs", "the projectile's depth, Å", "its kinetic energy, eV", "its nearest atom, Å", "the slab's kinetic energy, eV", "the potential energy, eV"], "rows": [[0.4, -2.97, 24.93, "W 3.50", 0.0, 0.07], [2.3, -2.32, 24.77, "W 2.97", 0.0, 0.22], [4.1, -1.67, 24.4, "W 2.50", 0.0, 0.6], [6.0, -1.02, 23.6, "W 2.12", 0.0, 1.4], [8.0, -0.37, 22.0, "W 1.89", 0.0, 3.0], [10.0, 0.27, 19.35, "W 1.52", 0.01, 5.64], [12.4, 0.89, 11.77, "W 1.17", 0.16, 13.19], [14.9, 1.31, 17.08, "W 1.53", 0.53, 7.34], [28.4, 3.91, 0.72, "W 1.04", 2.07, 22.43], [50.9, 4.13, 11.17, "W 1.56", 4.64, 9.43], [125.9, 6.77, 2.29, "W 1.60", 7.11, 14.51], [276.3, 5.84, 0.95, "W 1.78", 6.18, 13.3], [456.3, 5.85, 0.43, "W 1.64", 4.18, 12.5]]}}, "the_hardest_collision": {"about": "The step with the greatest force on the projectile, before anything had left. Its potential energy counts from the slab at rest and the projectile far away, and is a single point in each method on r²SCAN's structures. ", "fs": 28.4, "depth_Å": 3.91, "nearest_atom": "W", "distance_Å": 1.04, "r²SCAN_force_eV_per_Å": 83.2, "the_projectile's_kinetic_energy_eV": 0.72, "potential_energy_eV": {"r²SCAN": 22.43, "r²SCAN+rVV10": 22.37, "PBEsol": 21.83, "RPBE": 22.91}, "the_methods'_spread": "1.08 eV, which is 4% of the impact's energy"}, "afterwards": {"about": "The slab was relaxed in r²SCAN to forces of 0.05 eV/Å, which can leave a few tenths of an eV of strain. The lasting energy is that of this slab over the untouched slab's and the free projectile's. The other methods' are single points on r²SCAN's structures. One k-point couples the damage to its periodic images, so each method's value includes +0.02 eV, by which a shifted 2×2 mesh changes r²SCAN's on the same structures.", "lasting_energy_eV (negative is downhill)": {"r²SCAN": 6.17, "r²SCAN+rVV10": 6.14, "PBEsol": 5.83, "RPBE": 6.48}, "methods_on_its_sign": "they agree", "the_projectile's_place": "0.51 2.74 -5.40"}, "starting_structure": {"about": "36 atoms at and beneath the first contact, relaxed in r²SCAN. All places are in Cartesian Å, with x and y from the aim, and z from the host's top. The line of flight crosses x = y = 0 at z = 2.00.", "cell": [[0.0, 8.942, 0.0], [-8.942, -4.471, 0.0], [0.0, 0.0, 25.1]], "atoms": ["W 1.62 -0.91 0.00", "W -0.64 1.88 0.00", "W -0.64 -2.59 0.00", "W -2.85 -0.91 0.00", "W 1.62 3.56 0.00", "W 3.83 1.89 0.00", "W -2.85 3.56 0.00", "W 3.83 -2.59 0.00", "W -0.63 -0.59 -1.50", "W 1.61 1.57 -1.50", "W -2.86 1.57 -1.50", "W 1.61 -2.90 -1.50", "W 3.84 -0.59 -1.50", "W -0.63 3.88 -1.50", "W -2.86 -2.90 -1.50", "W -5.10 -0.59 -1.50", "W 1.61 -0.64 -3.10", "W -0.62 1.62 -3.10", "W -0.62 -2.85 -3.10", "W -2.86 -0.64 -3.10", "W 1.61 3.83 -3.10", "W 3.85 1.62 -3.10", "W -2.86 3.83 -3.10", "W 3.85 -2.85 -3.10", "W -0.62 -0.62 -4.66", "W 1.62 1.61 -4.66", "W -2.85 1.61 -4.66", "W 1.62 -2.86 -4.66", "W -0.62 3.85 -4.66", "W 3.85 -0.62 -4.66", "W -2.85 -2.86 -4.66", "W -5.09 -0.62 -4.66", "W -0.62 1.61 -6.27", "W 1.62 -0.63 -6.27", "W -2.85 -0.63 -6.27", "W -0.62 -2.86 -6.27"]}, "run_times": ["r²SCAN relaxation in VASP, 3 runs (64 atoms): 2,251 to 3,655 s each on 32 vCPUs (AMD EPYC).", "single points of a free atom or molecule in VASP, in several spin states (r²SCAN) (1 atoms): 33 s on 16 vCPUs (AMD EPYC).", "a leg of a r²SCAN trajectory in VASP, 3 runs (65 atoms): 5,705 to 12,082 s each on 32 vCPUs (AMD EPYC, Intel Xeon).", "single points in VASP (r²SCAN, r²SCAN+rVV10, PBEsol, RPBE), 3 runs (64 to 65 atoms): 1,132 to 1,292 s each on 32 vCPUs (AMD EPYC, Intel Xeon).", "single points of a free atom or molecule in VASP, in several spin states (r²SCAN, r²SCAN+rVV10, PBEsol, RPBE) (1 atoms): 79 s on 16 vCPUs (AMD EPYC).", "r²SCAN relaxation in VASP, after an impact (65 atoms): 1,352 s on 32 vCPUs (AMD EPYC).", "single point in VASP (r²SCAN), 2 runs (64 to 65 atoms): 1,323 to 1,541 s each on 32 vCPUs (Intel Xeon).", "r²SCAN single point in VASP, with Bader's charges by critic2 (64 atoms): 726 s on 32 vCPUs (Intel Xeon).", "PBEsol relaxation in VASP (64 atoms): 2,842 s on 32 vCPUs (AMD EPYC).", "single points of a free atom or molecule in VASP, in several spin states (PBEsol) (1 atoms): 15 s on 16 vCPUs (AMD EPYC).", "a leg of a PBEsol trajectory in VASP, 2 runs (65 atoms): 6,251 to 12,059 s each on 32 vCPUs (AMD EPYC).", "PBEsol relaxation in VASP, after an impact (65 atoms): 2,175 s on 32 vCPUs (Intel Xeon).", "RPBE relaxation in VASP (64 atoms): 1,790 s on 32 vCPUs (AMD EPYC).", "single points of a free atom or molecule in VASP, in several spin states (RPBE) (1 atoms): 16 s on 16 vCPUs (AMD EPYC).", "a leg of a RPBE trajectory in VASP, 2 runs (65 atoms): 6,013 to 12,051 s each on 32 vCPUs (AMD EPYC, Intel Xeon)."]}